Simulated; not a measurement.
{"formula": "Lu2Mo3O12", "space_group": "Pbcn", "property": "point defect", "of": {"defect": "interstitial Lu"}, "method": {"name": "HSE06 supercell at one k-point, with the atoms held where r²SCAN left them after a search in PBEsol, and corrected for its size", "program": "VASP 6.6.1, with our DFT code for the band gap and the permittivities, and pydefect 0.10.1 for the correction"}, "notes": ["Charges from +3 to −1 were calculated, in a supercell of 68 atoms whose images lie 9.9 Å apart. There, at one mean-value k-point, away from Γ, VASP relaxed 14 defect structures with PBEsol, and then, with r²SCAN, the best at each charge that the defect held. A relaxation stops, often at its first step in the second functional, once it is predicted to gain under 4 meV more in the first or 8 meV in the second, and that gain is counted. One that runs out of steps may have up to 50 meV left. The size correction (after Kumagai and Oba) uses a static permittivity of 6.7 to 7.3 by axis.", "Only its likeliest places were calculated, so a lower one may have been missed.", "The remaining notes are on the crystal's structure and ground state.", "In a wide-gap oxide of Ti, V, Nb, Ta, Mo or W, the gap in r²SCAN is typically 0 to 15% below the measured edge of absorption, by our tests."], "caution": "Some of these results are doubtful; see the notes after them.", "values": {"stable_charges": null, "transition_levels": null}, "structure": {"cell": {"a": 13.753, "b": 9.877, "c": 9.982}, "sites": [["Lu", "8d", 0.1183, 0.2492, 0.0338], ["Mo", "4c", 0, 0.974, 0.25], ["Mo", "8d", 0.1439, 0.3939, 0.383], ["O", "8d", 0.0312, 0.3221, 0.4268], ["O", "8d", 0.0602, 0.1286, 0.8682], ["O", "8d", 0.0858, 0.0778, 0.1684], ["O", "8d", 0.1399, 0.4298, 0.9102], ["O", "8d", 0.1668, 0.3616, 0.2122], ["O", "8d", 0.2364, 0.3216, 0.4826]], "relaxed_in": "r²SCAN", "starting_structure": "a calculated one from the Materials Project"}, "ground_state": {"method": "r²SCAN", "program": "our DFT code", "energy_above_hull_meV_per_atom": 0, "magnetic_order": "none"}, "notes_on_the_results": {"notes": ["VASP then ran HSE06 on five of the defect's structures and on the perfect cell, with the atoms held. Those are the states that were stable in r²SCAN or might become so, and the hybrid hasn't tested any other charge. The valence-band top is the perfect cell's highest level, moved by r²SCAN's step from its k-point to the true top, and the gap of 5.5 eV is HSE06's by our DFT code.", "Its levels in HSE06 aren't settled, since not every run finished soundly.", "Counting from the valence-band top, the study from r²SCAN's energies, in the same gap, has (+3/+2) at 3.34 eV; (+2/+1) at 4.21 eV; (+1/0) at 4.77 eV.", "These further numbers aren't settled. By HSE06's own states, at +3, +2 and +1, (+3/+2) lies 2.26 eV below the conduction-band bottom, and (+2/+1) lies 1.30 eV below the conduction-band bottom."], "on_the_method": {"known_error": "This sort of defect wasn't checked systematically, but donors' levels deeper than 0.1 eV were 0.3 eV from measured ones on average, and anion vacancies' 0.5 eV."}}, "run_times": {"this_property": ["Our DFT code, r²SCAN single point (68 atoms, 8 k-points): 43 s on 4 vCPUs (Intel Xeon 6975P-C).", "Our DFT code, HSE06 single point with band energies (68 atoms, 4 k-points, bands at 4 k-points): 17 min on 32 vCPUs (AMD EPYC).", "Our DFT code, r²SCAN single point with band energies (68 atoms, 3×3×3 k-mesh, bands at 4 k-points): 2.1 min on 4 vCPUs (Intel Xeon Platinum 8259CL).", "Our DFT code, r²SCAN DFPT Γ-point phonons, permittivity and Born charges with their ground state (68 atoms, 8 k-points, further k-points of its own for the field's response): 8.0 min on 16 vCPUs (AMD EPYC).", "pydefect, finite-size charge corrections, 19 runs: 2 to 4 s each on 4 vCPUs, summing to 44 s.", "Its runs, timed or not, include those on the perfect crystal, and the semilocal search for the defect's structures."]}}